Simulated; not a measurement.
{"material": "amorphous Be₀.₈Ta₀.₂O₁.₃ on GaN", "family": "amorphous insulators on GaN and silicon carbide", "design": {"channel": "GaN", "host": "Be", "guest": "Ta", "share": 0.2, "nitrogen": 0}, "what": "one cell of amorphous Be₀.₈Ta₀.₂O₁.₃", "formula": "Be48Ta12O78", "method": "Quenched from the melt with the learned potential PET-MAD, which also gave the vibrations, and relaxed with its cell in r²SCAN (our DFT code). The gap with vibrations is from one snapshot, so its difference from the gap at rest is noisy. A gap is at Γ. It passes over one filled level for every 20 anions, and up to as many empty ones that are spread over fewer than ten atoms. The optical permittivity is from r²SCAN in VASP.", "check_against_measurements": {"summary": "Barriers for holes were compared with 18 photoemission values from three groups, mostly of simple oxides on GaN. A change of insulator within one group's values was 0.63 eV off, against 1.03 eV for predicting no change, but among the metal oxides alone it was hardly better than predicting no change. Barriers for electrons failed the same check (1.6 eV off, no better than no change), and oxynitrides, the interface's own dipole and the other properties are unchecked.", "properties": {"barrier for holes": {"bar": "missed, with an error in a change of 0.63 eV, where 0.5 was allowed and predicting no change gives 1.03", "least_change_taken_as_resolved": "0.65 eV"}}, "failed": {"barrier for electrons": "an error in a change of 1.63 eV, against a bar of 0.50 and 1.60 for predicting no change"}}, "known_limit": "Against 12 measured cases on GaN and SiC, ten of this method's conduction edges were within about 0.8 eV, as often high as low. MgO's was about 3 eV too low, and that of an oxide of Al and Ti 1.5 eV too high. So a change in the barrier for electrons between insulators was no better than predicting none.", "caveats": ["By our own rule, a cell is partly crystallised if its cations' strongest Bragg peak is over half a perfect crystal's. Glassy ones have 0.15 to 0.4 of it, and some lie between.", "The hybrid's gaps of these glasses can miss those of real films by about 2 eV either way. Silica's is 9.9 eV against a measured 8.9 (Afanas'ev and Stesmans, 2000), and MgO's barriers on GaN are 2.3 eV for holes and 0.1 for electrons, against a measured 1.2 and 2.8 (Supardan and colleagues, 2019)."], "quench_ps": 15.3, "partly_crystallised": false, "density_g_cm3": 4.429, "optical_permittivity_zz": 3.137, "gap_ev": {"r2scan": 4.62, "hse06": 5.797, "dielectric_dependent_pbe0": 7.256, "dielectric_dependent_pbe0_with_vibrations": 6.942}, "cations": {"Be": {"anions_around": 3.479, "median_bond_angstrom": 1.593}, "Ta": {"anions_around": 5.75, "median_bond_angstrom": 1.955}}, "largest_force_left_ev_angstrom": 0.061, "structure_from_learned_potential": {"lattice_angstrom": [[11.332, 0.0, 0.0], [0.0, 11.332, 0.0], [0.0, 0.0, 11.332]], "sites_fractional": [["Be", 0.822, 0.984, 0.4482], ["O", 0.7338, 0.6495, 0.0595], ["O", 0.8326, 0.8627, 0.8782], ["Be", 0.6037, 0.1027, 0.4071], ["O", 0.8218, 0.3396, 0.3899], ["O", 0.9453, 0.0395, 0.8541], ["O", 0.3995, 0.3689, 0.5308], ["O", 0.2646, 0.5651, 0.1123], ["Be", 0.1834, 0.4792, 0.8744], ["Be", 0.4589, 0.7234, 0.2873], ["O", 0.7567, 0.7099, 0.3661], ["O", 0.0588, 0.1924, 0.229], ["O", 0.4992, 0.6646, 0.1594], ["O", 0.0306, 0.6062, 0.691], ["Be", 0.4811, 0.7067, 0.5345], ["O", 0.3391, 0.7498, 0.9805], ["O", 0.674, 0.1977, 0.5012], ["Be", 0.6642, 0.3816, 0.9887], ["Ta", 0.7054, 0.0963, 0.6448], ["O", 0.6773, 0.981, 0.4462], ["O", 0.2421, 0.9024, 0.6785], ["O", 0.0044, 0.2496, 0.7279], ["Be", 0.799, 0.5286, 0.137], ["Be", 0.1885, 0.3907, 0.6412], ["Be", 0.5732, 0.4368, 0.2101], ["Be", 0.5259, 0.9456, 0.2419], ["Be", 0.2197, 0.4388, 0.0863], ["Be", 0.6916, 0.741, 0.6361], ["O", 0.6783, 0.5304, 0.2232], ["O", 0.1698, 0.8787, 0.3351], ["Be", 0.2493, 0.142, 0.6936], ["O", 0.4692, 0.6336, 0.4061], ["Be", 0.1178, 0.9458, 0.688], ["O", 0.9496, 0.7716, 0.2588], ["Ta", 0.1571, 0.7517, 0.9839], ["O", 0.2165, 0.461, 0.7489], ["Be", 0.642, 0.1168, 0.9266], ["O", 0.4689, 0.1442, 0.4124], ["O", 0.6035, 0.0698, 0.249], ["Be", 0.026, 0.3546, 0.9383], ["Ta", 0.5477, 0.5095, 0.7672], ["O", 0.8339, 0.0037, 0.5984], ["Be", 0.1076, 0.3444, 0.4483], ["Be", 0.8185, 0.7911, 0.2754], ["Be", 0.2516, 0.7719, 0.6176], ["Ta", 0.935, 0.2272, 0.3401], ["O", 0.934, 0.8778, 0.4566], ["O", 0.7802, 0.2544, 0.6819], ["O", 0.27, 0.689, 0.7259], ["O", 0.6902, 0.5124, 0.4578], ["O", 0.3124, 0.9897, 0.9398], ["Be", 0.2386, 0.8502, 0.2212], ["Be", 0.9653, 0.9025, 0.8317], ["O", 0.9511, 0.6016, 0.4554], ["O", 0.3303, 0.0803, 0.5879], ["O", 0.4885, 0.5902, 0.6179], ["Ta", 0.4086, 0.9306, 0.6467], ["O", 0.822, 0.7498, 0.5967], ["Ta", 0.059, 0.7779, 0.391], ["Ta", 0.3464, 0.2198, 0.4855], ["O", 0.884, 0.4333, 0.6167], ["O", 0.6692, 0.6815, 0.7592], ["O", 0.2121, 0.2567, 0.6177], ["Be", 0.1569, 0.2964, 0.2632], ["Be", 0.0117, 0.1255, 0.7795], ["O", 0.8719, 0.6184, 0.8846], ["O", 0.9423, 0.4247, 0.8484], ["O", 0.6067, 0.4067, 0.6175], ["Be", 0.8605, 0.2991, 0.079], ["O", 0.799, 0.4177, 0.0419], ["Be", 0.6234, 0.6288, 0.1363], ["Be", 0.5121, 0.2875, 0.0252], ["Be", 0.2688, 0.2356, 0.0646], ["O", 0.858, 0.0751, 0.3459], ["Be", 0.9969, 0.5214, 0.5717], ["Ta", 0.7515, 0.3577, 0.5436], ["O", 0.1099, 0.6259, 0.2982], ["O", 0.9121, 0.5458, 0.215], ["O", 0.046, 0.6895, 0.0767], ["Be", 0.9881, 0.6571, 0.1918], ["O", 0.5945, 0.7878, 0.5536], ["O", 0.155, 0.3952, 0.9707], ["O", 0.1297, 0.7486, 0.5454], ["O", 0.001, 0.8637, 0.6902], ["O", 0.1267, 0.6047, 0.881], ["O", 0.3759, 0.802, 0.5467], ["O", 0.1792, 0.1332, 0.0477], ["O", 0.3146, 0.7354, 0.2324], ["Be", 0.6124, 0.8584, 0.436], ["O", 0.4518, 0.9299, 0.1314], ["Be", 0.8156, 0.0138, 0.8949], ["Be", 0.1748, 0.5949, 0.7391], ["O", 0.5264, 0.8442, 0.3293], ["Be", 0.3753, 0.7126, 0.8135], ["Be", 0.9092, 0.3439, 0.7289], ["O", 0.2407, 0.3288, 0.1608], ["O", 0.6276, 0.2466, 0.9656], ["Be", 0.8223, 0.483, 0.9083], ["O", 0.0482, 0.3858, 0.3271], ["O", 0.5168, 0.0485, 0.922], ["O", 0.9755, 0.2604, 0.0197], ["O", 0.2237, 0.2652, 0.385], ["Be", 0.0753, 0.2027, 0.6176], ["Be", 0.226, 0.6287, 0.2276], ["O", 0.4565, 0.3815, 0.8073], ["Be", 0.2149, 0.0037, 0.0309], ["O", 0.5539, 0.4023, 0.0828], ["O", 0.333, 0.1699, 0.7968], ["O", 0.6827, 0.4683, 0.8685], ["O", 0.7497, 0.0508, 0.0206], ["Be", 0.3724, 0.6669, 0.1049], ["O", 0.0187, 0.2177, 0.4853], ["O", 0.4599, 0.613, 0.8525], ["O", 0.5157, 0.4066, 0.3277], ["Be", 0.3835, 0.1049, 0.9078], ["Be", 0.7182, 0.5814, 0.3428], ["O", 0.7164, 0.0738, 0.81], ["O", 0.5506, 0.0276, 0.6473], ["Be", 0.9857, 0.5698, 0.8234], ["O", 0.1086, 0.4395, 0.5443], ["O", 0.4379, 0.8454, 0.7877], ["Be", 0.0647, 0.1876, 0.0926], ["O", 0.0825, 0.8537, 0.8887], ["O", 0.1877, 0.8875, 0.1005], ["Ta", 0.515, 0.4836, 0.4733], ["Be", 0.9958, 0.5219, 0.3279], ["Ta", 0.4593, 0.8968, 0.9726], ["Be", 0.38, 0.2828, 0.8491], ["Ta", 0.7549, 0.0566, 0.186], ["Ta", 0.7408, 0.7276, 0.9037], ["Be", 0.8935, 0.8722, 0.5957], ["O", 0.387, 0.2388, 0.9902], ["O", 0.1141, 0.0795, 0.694], ["O", 0.6062, 0.8169, 0.9611], ["O", 0.7704, 0.8976, 0.2102], ["Be", 0.8394, 0.6835, 0.477], ["O", 0.826, 0.2195, 0.1854], ["Be", 0.0371, 0.7347, 0.6486]]}, "structure_after_r2scan": {"lattice_angstrom": [[11.306, -0.218, -0.253], [-0.218, 11.163, -0.14], [-0.253, -0.14, 11.453]], "sites_fractional": [["Be", 0.8294, 0.9945, 0.45], ["O", 0.7333, 0.6495, 0.0629], ["O", 0.8319, 0.8638, 0.8832], ["Be", 0.6015, 0.1091, 0.4065], ["O", 0.8159, 0.3349, 0.3917], ["O", 0.9472, 0.0449, 0.8526], ["O", 0.4089, 0.3649, 0.5285], ["O", 0.269, 0.5553, 0.1391], ["Be", 0.1871, 0.4813, 0.8824], ["Be", 0.4602, 0.7287, 0.2966], ["O", 0.7617, 0.7096, 0.3618], ["O", 0.0616, 0.1905, 0.2211], ["O", 0.5012, 0.6666, 0.1714], ["O", 0.0283, 0.6063, 0.6948], ["Be", 0.4788, 0.7131, 0.5403], ["O", 0.3365, 0.7424, 0.0026], ["O", 0.6651, 0.2046, 0.504], ["Be", 0.6599, 0.3813, 0.9862], ["Ta", 0.7076, 0.0969, 0.6415], ["O", 0.6803, 0.9921, 0.4608], ["O", 0.2361, 0.9029, 0.6924], ["O", 0.0077, 0.252, 0.7223], ["Be", 0.7951, 0.5308, 0.136], ["Be", 0.193, 0.392, 0.6444], ["Be", 0.5622, 0.4377, 0.204], ["Be", 0.5338, 0.948, 0.2485], ["Be", 0.2284, 0.43, 0.0967], ["Be", 0.6987, 0.737, 0.6366], ["O", 0.6761, 0.5264, 0.2184], ["O", 0.1773, 0.893, 0.3446], ["Be", 0.2462, 0.1319, 0.6766], ["O", 0.4634, 0.6401, 0.4115], ["Be", 0.1128, 0.9446, 0.6914], ["O", 0.9512, 0.7834, 0.2567], ["Ta", 0.159, 0.7553, 0.9931], ["O", 0.2114, 0.4589, 0.7581], ["Be", 0.6416, 0.1111, 0.922], ["O", 0.4633, 0.143, 0.4042], ["O", 0.611, 0.0758, 0.2577], ["Be", 0.0253, 0.3548, 0.9387], ["Ta", 0.5441, 0.5047, 0.7625], ["O", 0.8437, 0.0139, 0.604], ["Be", 0.1126, 0.3534, 0.4433], ["Be", 0.8185, 0.7936, 0.2731], ["Be", 0.2447, 0.7759, 0.6197], ["Ta", 0.9393, 0.2416, 0.334], ["O", 0.9342, 0.8892, 0.4597], ["O", 0.7799, 0.2585, 0.6822], ["O", 0.268, 0.6813, 0.7122], ["O", 0.6901, 0.5142, 0.4519], ["O", 0.3113, 0.9776, 0.9474], ["Be", 0.2428, 0.8583, 0.2326], ["Be", 0.9649, 0.9048, 0.838], ["O", 0.9472, 0.5983, 0.4578], ["O", 0.3147, 0.0714, 0.5665], ["O", 0.4821, 0.5922, 0.6183], ["Ta", 0.4007, 0.9442, 0.6631], ["O", 0.8285, 0.7475, 0.5954], ["Ta", 0.0609, 0.7934, 0.3932], ["Ta", 0.3454, 0.2154, 0.479], ["O", 0.8912, 0.4312, 0.6156], ["O", 0.6728, 0.6772, 0.7565], ["O", 0.2186, 0.2574, 0.6177], ["Be", 0.183, 0.2605, 0.2496], ["Be", 0.0106, 0.1261, 0.771], ["O", 0.8743, 0.6188, 0.8906], ["O", 0.9402, 0.4238, 0.8495], ["O", 0.6144, 0.4214, 0.6161], ["Be", 0.8593, 0.3005, 0.075], ["O", 0.7974, 0.4179, 0.0395], ["Be", 0.6228, 0.6319, 0.1389], ["Be", 0.507, 0.2807, 0.0124], ["Be", 0.2635, 0.231, 0.0404], ["O", 0.8574, 0.0794, 0.3421], ["Be", 0.0008, 0.5198, 0.5712], ["Ta", 0.7509, 0.3622, 0.541], ["O", 0.1082, 0.6383, 0.3086], ["O", 0.9079, 0.5525, 0.2186], ["O", 0.0578, 0.6828, 0.0867], ["Be", 0.9906, 0.6629, 0.1968], ["O", 0.6024, 0.7859, 0.5558], ["O", 0.1587, 0.3941, 0.9759], ["O", 0.1178, 0.757, 0.5496], ["O", 0.9969, 0.8637, 0.6989], ["O", 0.1293, 0.6077, 0.8847], ["O", 0.376, 0.8125, 0.5584], ["O", 0.1667, 0.1286, 0.0298], ["O", 0.3157, 0.7426, 0.2436], ["Be", 0.6098, 0.8679, 0.4498], ["O", 0.4692, 0.9276, 0.1324], ["Be", 0.8172, 0.0182, 0.8939], ["Be", 0.17, 0.593, 0.7419], ["O", 0.5266, 0.853, 0.3399], ["Be", 0.385, 0.7015, 0.7821], ["Be", 0.9096, 0.3416, 0.7268], ["O", 0.2573, 0.3103, 0.1534], ["O", 0.6221, 0.2443, 0.956], ["Be", 0.822, 0.4815, 0.9098], ["O", 0.0349, 0.3958, 0.3338], ["O", 0.5168, 0.0372, 0.9212], ["O", 0.9709, 0.262, 0.0169], ["O", 0.2228, 0.2722, 0.3799], ["Be", 0.0749, 0.2055, 0.6125], ["Be", 0.2251, 0.6313, 0.2419], ["O", 0.4552, 0.3654, 0.7862], ["Be", 0.21, 0.0, 0.028], ["O", 0.547, 0.3972, 0.0762], ["O", 0.3496, 0.1298, 0.7754], ["O", 0.678, 0.4703, 0.8702], ["O", 0.7523, 0.0542, 0.0195], ["Be", 0.3697, 0.6656, 0.1223], ["O", 0.0228, 0.221, 0.48], ["O", 0.4535, 0.6052, 0.8468], ["O", 0.504, 0.4161, 0.3211], ["Be", 0.3849, 0.0865, 0.9044], ["Be", 0.7203, 0.579, 0.3372], ["O", 0.7157, 0.07, 0.8062], ["O", 0.5449, 0.035, 0.6432], ["Be", 0.985, 0.5706, 0.8266], ["O", 0.1175, 0.4456, 0.5454], ["O", 0.4369, 0.8386, 0.7908], ["Be", 0.0578, 0.1826, 0.0842], ["O", 0.0785, 0.8581, 0.9031], ["O", 0.1917, 0.8944, 0.1129], ["Ta", 0.5149, 0.4894, 0.4692], ["Be", 0.9883, 0.5304, 0.3346], ["Ta", 0.4601, 0.8828, 0.9774], ["Be", 0.39, 0.2569, 0.8262], ["Ta", 0.7555, 0.0578, 0.1865], ["Ta", 0.7414, 0.7241, 0.9067], ["Be", 0.8952, 0.8796, 0.5966], ["O", 0.3806, 0.2281, 0.9673], ["O", 0.1091, 0.0792, 0.6849], ["O", 0.6049, 0.8054, 0.9612], ["O", 0.762, 0.8962, 0.2081], ["Be", 0.8393, 0.6806, 0.4751], ["O", 0.8293, 0.2261, 0.1837], ["Be", 0.0218, 0.7336, 0.648]]}, "run_times": ["r²SCAN and HSE06 on the channel's crystal in our DFT code (4 atoms): 11 s on 16 vCPUs (Intel Xeon).", "melt, quench and vibrations of the glass with PET-MAD, 6 runs (138 atoms): 2,430 to 3,084 s each on 4 vCPUs (AMD EPYC).", "r²SCAN relaxation of the glass in our DFT code, 6 runs (138 atoms): 204 to 614 s each on 16 vCPUs (Intel Xeon).", "levels of the glass in our DFT code, once with HSE06 and twice with dielectric-dependent PBE0, 6 runs (138 atoms): 223 to 727 s each on 16 vCPUs (AMD EPYC, Intel Xeon).", "melt and quench of the insulator on the channel with PET-MAD, 10 runs (315 atoms): 1,153 to 2,003 s each on 16 vCPUs (AMD EPYC, Intel Xeon).", "r²SCAN relaxation of the stack in our DFT code, 10 runs (405 atoms): 455 to 844 s each on 16 vCPUs (Intel Xeon)."]}